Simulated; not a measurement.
{"formula": "Fe3Al2Si4", "space_group": "Cmcm", "property": "plasma frequency and Fermi velocity", "method": {"name": "r²SCAN", "program": "The DFT code and BoltzTraP2 26.3.1", "known_error": "In our tests on 28 metals, its plasma frequencies missed the measured ones by 13% in the median and were mostly too high, most of all in the magnets Fe and FeSn, at 1.7 and 2.6 times the measured."}, "notes": ["BoltzTraP2 interpolated the bands from 460 irreducible k-points. The sums over the Fermi surface are at 300 K, without spin–orbit coupling. The plasma frequency is Drude's, unscreened. All electrons are taken to have one mean free path λ, which isn't calculated. Correlations that make electrons heavier are left out.", "The remaining notes are on the crystal's structure and ground state.", "r²SCAN puts the magnetic metals Cr, Fe and Co too low in energy beside many of their compounds, so one that has been made can seem unstable, most of all where that element is among its competing phases."], "caution": "Some of these results are doubtful; see the notes after them.", "structure": {"cell": {"a": 3.626, "b": 12.121, "c": 9.977}, "sites": [["Fe", "4c", 0, 0.1471, 0.25], ["Fe", "8f", 0, 0.35, 0.1258], ["Al", "8f", 0, 0.4425, 0.6097], ["Si", "4c", 0, 0.7585, 0.25], ["Si", "4c", 0, 0.9539, 0.25], ["Si", "8f", 0, 0.1809, 0.0134]], "relaxed_in": "r²SCAN", "starting_structure": "a measured one from the Crystallography Open Database"}, "values": {"plasma_frequency_eV": 3.25, "rms_fermi_velocity_1e5_m_per_s": 5.53, "resistivity_times_mean_free_path_1e-16_ohm_m2": 26.5, "lowest_plasma_frequency_eV": 1.04, "highest_plasma_frequency_eV": 5.43, "resistivity_times_mean_free_path_along_best_axis_1e-16_ohm_m2": 9.65, "resistivity_times_mean_free_path_along_worst_axis_1e-16_ohm_m2": 213}, "ground_state": {"method": "r²SCAN", "program": "dft", "energy_above_hull_meV_per_atom": 26, "magnetic_order": "none"}, "notes_on_the_results": {"notes": ["The plasma frequency is 5.43 eV along a, 1.05 along b and 1.04 along c, with a root mean square of 3.25.", "The resistivity times λ is 9.65 × 10⁻¹⁶ Ω m² along a, 206 along b and 213 along c, with a harmonic mean of 26.5.", "Its free electrons move almost only along one direction. Such a metal often opens a gap by a Peierls distortion, which needs a larger cell or less symmetry than the relaxation allows."]}, "run_times": {"this_property": ["r²SCAN single point with band energies, 5 runs (18 atoms, 192 k-points): from 11 s (bands at 171 k-points) to 53 s (bands at 460 k-points) on 16 vCPUs, summing to 2.5 min.", "BoltzTraP2, band interpolation and Boltzmann transport, 3 runs (18 atoms, 8 bands): from 3 s (88 irreducible k-points) to 5 s (460 irreducible k-points) on 4 vCPUs (AMD EPYC), summing to 12 s.", "Together these used 41 vCPU-minutes."]}}